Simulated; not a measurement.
{"formula": "Bi5Fe2O12", "space_group": "C2/m", "property": "surface energy and work function", "of": {"face": "(0 0 1)", "termination": "half a plane of O, with half a plane of Bi at 0.40 Å, half a plane of O at 0.80 Å and Bi at 1.42 Å beneath it as cut"}, "method": {"name": "r²SCAN on a slab", "program": "dft"}, "notes": ["The cut isn't flat, but goes round some atoms.", "The slab is bare and stoichiometric. A learned potential (PET-OMat) chose its cut and starting positions, from which r²SCAN relaxed it.", "The values leave out spin–orbit coupling.", "The remaining notes are on the crystal's structure and ground state.", "Without a U, r²SCAN can turn an insulating oxide or halide with moments into a metal.", "r²SCAN can give a metal moments that are too large, or that the real one lacks, and can choose the wrong order."], "caution": "Some of these results are doubtful; see the notes after them.", "values": {"surface_energy_J_per_m2": null, "work_function_eV": null}, "structure": {"cell": {"a": 12.41, "b": 6.103, "c": 7.129, "beta": 105.57}, "sites": [["Bi", "2a", 0, 0, 0], ["Bi", "4i", 0.3127, 0, 0.6608], ["Bi", "4i", 0.3232, 0, 0.1478], ["Fe", "4h", 0, 0.2343, 0.5], ["O", "4i", 0.0004, 0, 0.3096], ["O", "4i", 0.4989, 0, 0.6838], ["O", "8j", 0.1308, 0.2385, 0.0586], ["O", "8j", 0.1569, 0.2665, 0.5754]], "relaxed_in": "r²SCAN", "starting_structure": "a calculated one from the Alexandria database", "slab": {"atoms": 76, "thickness_A": 13.7, "surface_cell": {"a": 6.1, "b": 12.41, "gamma": 90.0}}}, "ground_state": {"method": "r²SCAN", "program": "dft", "energy_above_hull_meV_per_atom": 43, "magnetic_order": "antiferromagnetic"}, "notes_on_the_results": {"notes": ["The slab, or the cell that it's set against, may not have kept the crystal's state of spins and orbitals. More than 3.5 Å below the face, neighbouring atoms move 0.5 Å against each other as the slab relaxes, so it may no longer be a piece of this crystal. So its figures are unreliable, and none is given as a value.", "The cut breaks 13.2 Bi–O (2.21 to 2.51 Å) bonds per nm², besides 5.3 Bi–O (2.72 Å) contacts, for the two new faces together.", "In r²SCAN+U (U = 2.5 eV on Fe) the crystal has a gap of 0.13 eV. Here it's relaxed and cut without the U, which our slabs keep only for closed shells, or for magnets with a clear gap. The slab's d or f electrons may still have settled in other orbitals than the crystal's, which isn't checked directly."], "on_the_method": {"known_error": "None applies, since it gives no value."}}, "run_times": {"this_property": ["The learned potential PET-OMat, first guess at the structure, which DFT may not use (38 atoms): 14 s on 4 vCPUs (AMD EPYC).", "The learned potential PET-OMat, screening and relaxations of candidate slabs, 4 runs: from 92 s (at most 96 atoms, 1 face) to 4.5 min (at most 148 atoms, 2 faces) on 16 vCPUs (AMD EPYC), summing to 12 min.", "r²SCAN relaxation in a fixed cell, 3 runs (spin-polarised, cell with vacuum): from 3.3 min (76 atoms, 18 k-points, 10 steps) to 13 min (76 atoms, 18 k-points, 11 steps) on 16 vCPUs (AMD EPYC), summing to 24 min.", "r²SCAN single point, 6 runs (spin-polarised): from 1.9 min (76 atoms, 36 k-points, cell with vacuum) to 6.3 min (114 atoms, 28 k-points, cell with vacuum) on 16 vCPUs (AMD EPYC), summing to 23 min.", "r²SCAN single point with band energies (114 atoms, 28 k-points, bands at 17 k-points, spin-polarised, cell with vacuum): 8.2 min on 16 vCPUs (AMD EPYC).", "Together these used 18 vCPU-hours.", "These runs were for 3 cuts of its faces together."]}}